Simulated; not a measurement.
{"molecule": "BrF", "what": "The cross section and rate for the ionisation of bromine monofluoride by electrons, with its polarisability, in the gas", "formula": "BrF", "about": "Each species is calculated as one molecule in vacuum, in its lowest form found. Molecules are chosen to fill series, and some have never been made.", "series": ["The ions of diatomic halogens, in the gas", "The ions of MF, in the gas", "The ions of BrX, in the gas", "The ions of BrFₙ, in the gas"], "method": {"structure": "The lowest form found of the neutral, a singlet, from starts that the learned potential OrbMol-v2 proposed. It was relaxed in ωB97X-D3(BJ), in PySCF.", "cross_section": "The binary-encounter-Bethe (BEB) model of Kim and Rudd (Phys. Rev. A 50, 3954), a formula with no fitted constant, on the binding and kinetic energies of Hartree–Fock orbitals from PySCF 2.15.1. Those are in def2-TZVP. The level with the largest share (93%) of the orbital that ωB97X-D3(BJ)'s ion lacks is moved to ωB97M-V's vertical ionisation energy, as is any that lies above that, and the others keep Hartree–Fock's energies, which are often too deep. The rates depend strongly on those levels, so they're rougher than the peak. It's the total over all the ions that a collision gives, but leaves out excitation followed by autoionisation. Orbitals of like energies are listed together. Atoms beyond Ne have that basis uncontracted, and SBKJC core potentials, after Huo and Kim (Chem. Phys. Lett. 319, 576). Ionisation from those cores is left out.", "on_G₀W₀'s_levels": "The same sum, on ωB97X-D3(BJ)'s orbitals in that basis, with their binding energies from PySCF's G₀W₀ (density-fitted, by analytic continuation), and with no level moved. Each estimates a band of the photoelectron spectrum, without spin–orbit coupling, though beyond about 20 eV a real band often breaks up into satellites. Levels that DFT puts deeper than 40 eV only keep DFT's energies, and are marked so. A level's make-up is Löwdin's, in the free atoms' orbitals.", "dipole_and_polarisability": "ωB97M-V without its VV10 term, in PySCF, with all electrons in x2c-TZVPPall and diffuse functions. The polarisability is the electronic part alone, from the dipole in small static fields."}, "checks_against_measurements": ["On 13 measured peak cross sections of main-group molecules (etchants, CO2 and halides of Si, Ga, Ge and Sn), BEB on Hartree–Fock's levels is off by a mean of 1.54 Å² (20.6%), and it misses the limits that were set beforehand (20% in values, 50% in their differences, and 85% of those with the right sign). Its mean signed error is -9.8%, and its largest is 3.71 Å². Its differences between related molecules are 38% off, and 10 of the 11 that are clearly not zero have the right sign. On those 13, BEB on G₀W₀'s levels is off by 22.7%, and misses the limits too. On 7 more (alcohols, oxides of nitrogen and C2H2), which are too few to judge, the two are off by 12.5% and 20.6%, or 16.1% and 19.5% with a rough value for SiMe4.", "The rates, and the cross sections away from the peak, aren't checked.", "On 240 measured photoelectron bands up to 20 eV, of 50 small closed-shell molecules with no metal (matched in order), G₀W₀ is off by a mean of 0.24 eV (1.6%) and at most 1.0 eV, which passes the limit of 3% that was set beforehand. On 58 measured first bands of closed shells, many with heavy atoms, G₀W₀ is off by a mean of 0.15 eV (1.3%) and at most 0.5 eV, which passes the limit of 3% that was set beforehand. Radicals' aren't checked.", "On 16 measured polarisabilities (of hydrides, halides, three metallocenes and OsO4), ωB97M-V is off by a mean of 0.31 Å³ (3.6%), which passes the limit of 6% that was set beforehand, as do its trends. It had no case like this one, so this counts as unchecked."], "vertical_ionisation_energy_eV": {"ωB97M-V": 11.68, "PBE0-D3(BJ)": 11.67, "r²SCAN-D4": 11.59, "B2GP-PLYP-D3(BJ)": 11.69, "CCSD(T)": 11.72}, "Hartree–Fock_orbitals_[binding_eV,kinetic_eV,electrons]": [[12.2, 26.8, 4, "moved to the ionisation energy"], [18.1, 61.1, 2], [18.9, 79.2, 4], [28.7, 25.3, 2], [43.6, 100.3, 2], [716.4, 1013.5, 2]], "BEB_cross_section_Å²": {"12 eV": 0.0616, "15 eV": 0.671, "20 eV": 1.58, "30 eV": 3.04, "50 eV": 4.33, "70 eV": 4.68, "100 eV": 4.64, "200 eV": 3.8, "500 eV": 2.3, "1000 eV": 1.41}, "its_peak": {"eV": 80, "Å²": 4.71}, "BEB_rate_coefficient_for_Maxwellian_electrons_m³_per_s": {"kT = 2 eV": {"value": 8.5e-17, "with_the_methods'_highest_and_lowest_ionisation_energies": [8.3e-17, 9e-17]}, "kT = 3 eV": {"value": 8e-16, "with_the_methods'_highest_and_lowest_ionisation_energies": [7.9e-16, 8.4e-16]}, "kT = 5 eV": {"value": 5.7e-15, "with_the_methods'_highest_and_lowest_ionisation_energies": [5.6e-15, 5.8e-15]}, "kT = 10 eV": {"value": 3.1e-14, "with_the_methods'_highest_and_lowest_ionisation_energies": [3e-14, 3.1e-14]}}, "on_G₀W₀'s_levels": {"G₀W₀_levels_[binding_eV,kinetic_eV,electrons,make-up]": [[11.8, 33.3, 4, "84% Br 4p"], [16.5, 73.2, 4, "84% F 2p"], [17.3, 63.5, 2, "63% F 2p, 26% Br 4p"], [25.6, 27.9, 2, "83% Br 4s"], [37.5, 98.2, 2, "86% F 2s"], [674.6, 1012.9, 2, "100% F 1s", "DFT's"]], "BEB_cross_section_Å²": {"12 eV": 0.0329, "15 eV": 0.563, "20 eV": 1.55, "30 eV": 3.09, "50 eV": 4.5, "70 eV": 4.9, "100 eV": 4.89, "200 eV": 4.04, "500 eV": 2.46, "1000 eV": 1.51}, "its_peak": {"eV": 82, "Å²": 4.94}, "BEB_rate_coefficient_for_Maxwellian_electrons_m³_per_s": {"kT = 2 eV": 7.3e-17, "kT = 3 eV": 7.2e-16, "kT = 5 eV": 5.4e-15, "kT = 10 eV": 3.1e-14}, "agreement": "Its first level, at 11.80 eV, is within 1% of ωB97M-V's vertical ionisation energy without its spin–orbit shift. Its peak is 5% above that on Hartree–Fock's levels, and its rate at kT = 3 eV is 10% below theirs."}, "in_ωB97M-V": {"dipole_moment_D": 1.44, "mean_polarisability_Å³": 3.6}, "atoms_in_ωB97X-D3(BJ)_Å": "Br 0.000 0.000 0.000; F 0.020 -1.594 0.736", "run_times": ["ωB97X-D3(BJ) relaxations of a neutral species, with its vibrations, and its single points in four functionals and with spin–orbit coupling, and its ions at that structure, its Hartree–Fock orbitals and its dipole in small fields, in PySCF (2 atoms): 57 s on 4 vCPUs (AMD EPYC).", "ωB97X-D3(BJ) single points of a neutral and its cation, with the neutral's Hartree–Fock orbitals and G0W0 levels, in PySCF (2 atoms): 13 s on 4 vCPUs (AMD EPYC)."]}